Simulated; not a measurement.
{"property": "adsorption energy", "adsorbate": "SiH3", "adsorbate_name": "silyl radical", "adsorbate_formula": "H3Si", "surface": "bare NiAl(110)", "series": ["Adsorption of SiH3 on bare silicides and aluminides, changing the compound"], "definition": "The energy of the slab with one adsorbate, less those of the relaxed clean slab and the free adsorbate, so that a negative one means binding. It has no zero-point, thermal or spin–orbit term.", "method": "Plane-wave PAW DFT, with a dipole correction and Gaussian smearing of 0.2 eV, extrapolated to none. r²SCAN+rVV10 relaxed the slabs at a cutoff of 570 eV with a shifted 2×2 mesh, and their energies are single points with a Γ-centred 3×3 mesh. rev-vdW-DF2, vdW-DF2 and RPBE each relaxed the lowest structure and its references again, with no search of its own (so a looser form may be lower in it) and with the slab scaled to its own lattice, at 510 eV (570 for vdW-DF2). The free adsorbate is in a box, at Γ with 0.01 eV of smearing. The DFT code's cutoffs are the middle of a smooth edge, and its single points have its search for lower electronic states. The slab's runs have no spin, and that with the adsorbate was tested for a magnetic state.", "slab": "The slab was cut from the bulk crystal, with 4 atomic layers. The lowest 2 are held at the bulk's places. Its cell has 32 Ni and 32 Al, and one adsorbate on one side, which is 1.08 per nm².", "search": "The learned potential PET-MAD with D3 and another learned potential proposed poses from 208 starts and 48 further moves. DFT took a few steps in 10 trials, and went on to relax 2. The search was for the whole molecule, and didn't look for its reactions, whose products may lie much lower. Starts were put in contact, so a barrier may lie between the gas and a structure here.", "known_errors": "Against 21 measured energies of atoms, CH₃, CO and NO on late transition metals, most at a higher coverage than ours, r²SCAN+rVV10 failed our check. It missed them by 0.55 eV on average (23% of their mean), always binding too strongly, and changes between like cases by 0.14 eV (38%). The other methods' errors in the energies were 20% in rev-vdW-DF2, 8% in vdW-DF2 and 8% in RPBE. For CO and NO alone r²SCAN+rVV10's error was 51%, and it put CO on another site on 4 of 5 metals where it is measured on top. None of those adsorbates had Si. Against the RPA on its own structures, on Cu, Ru, Mo and TiN, r²SCAN+rVV10 bound molecules more strongly by 0.42 eV on average (44%, in 38 cases), and atoms and radicals by 0.45 eV (12%, in 17). rev-vdW-DF2 did so by 21% and 13%. In 70 random cases, two searches that were at least as thorough as this one differed by over 0.05 eV in five (by up to 1.2 eV, or about 50%), and in a sixth only one of them found a minimum with the molecule whole. So a lower structure is missed in a few per cent or more. In 25 cases, 1.3 to 2 times the area moved the energy by 0.02 eV on average (1%), and 0.19 at most. On ten metallic faces two more held layers moved CO's and O's energies by 0.06 eV on average (2%), and by 0.13 at most.", "adsorption_energy_eV": {"r²SCAN+rVV10": -2.77, "rev-vdW-DF2": -2.56, "vdW-DF2": -1.69, "RPBE": -2.07}, "agreement": "The 4 functionals agree on the sign. They span 1.08 eV, or 39% of r²SCAN+rVV10's value.", "in_r²SCAN+rVV10": {"geometry": {"about": "A bond here is a distance within 0.4 Å of the sum of two covalent radii, or 0.3 Å with H.", "binding": "Its Si is bonded to 2 Ni of the surface; 1 of its H is bonded to 1 Ni of the surface.", "bonds_to_the_surface": {"adsorbate Si (which had bonds to 3 H) to surface Ni": {"ang": [2.27, 2.36], "bond_index_ICOBI": [0.39, 0.21]}, "adsorbate H (which had bonds to 1 Si) to surface Ni": {"ang": [1.59], "bond_index_ICOBI": [0.2]}}, "height_of_its_lowest_Si_over_the_outermost_Al_and_Ni_ang": 1.9, "its_most_changed_bonds_free_and_adsorbed_ang": {"Si–H": [[1.482, 1.673], [1.482, 1.495], [1.482, 1.494]]}, "angles_free_and_adsorbed_deg": {"at its bonded Si": [[111.5, 111.5, 111.5], [96.7, 97.2, 104.5]]}, "largest_move_in_the_slab_but_for_H_ang": {"Ni": 0.22}, "shortest_distance_to_its_periodic_images_ang": 7.99}, "parts_of_the_energy_eV": {"straining_the_slab": 0.27, "straining_the_adsorbate": 0.48, "joining_the_two_in_those_shapes": -3.52}, "rVV10's_term_within_the_whole_eV": -0.21, "bader_charges_e": {"net_on_the_adsorbate's_atoms": -0.12, "at_its_closest_bonds_before_and_after": {"adsorbate Si (which had bonds to 3 H)": [2.07, 1.77], "adsorbate H (which had bonds to 1 Si)": [-0.69, -0.54], "surface Ni": [-1.81, -1.8]}}, "dipole_of_the_free_adsorbate_debye": 0.02, "work_function_clean_and_covered_eV": [4.87, 4.74], "d_band_centre_of_the_clean_site_from_the_fermi_level_eV": {"Ni": -1.65}, "moments_muB": {"free_adsorbate": 1.0, "clean_slab": 0.0, "slab_with_the_adsorbate": 0.0, "of_which_on_the_adsorbate_by_hirshfeld": 0.0}, "vibrations": {"about": "Harmonic and unscaled. The slab is fixed but for atoms bonded to the adsorbate (unless 6.5 or more times as heavy as their partner), so some modes are partly the slab's. The zero-point change is with all of it fixed. The adsorbed list has only modes with over 12% of their kinetic energy on the adsorbate. Modes against the surface are rough, and those under 100 cm⁻¹ aren't listed.", "free_per_cm": [2242, 2241, 2203, 932, 931, 718], "adsorbed_per_cm": [2140, 2130, 1536, 1213, 946, 660, 588, 413, 369, 339, 233, 159, 146, 113, 102], "change_of_zero_point_energy_on_adsorption_eV": 0.08}, "other_relaxed_structures": [{"binding": "Its Si is bonded to 1 Al and 2 Ni of the surface; 2 of its H are each bonded to 1 Ni of the surface.", "closest_bonds": ["adsorbate Si (which had bonds to 3 H) to surface Ni, 2.26 Å", "adsorbate Si (which had bonds to 3 H) to surface Ni, 2.26 Å"], "energy_from_the_same_zero_eV": -2.53}], "structure": {"about": "In Å, from the slab's nearest atom, with z along the outward normal.", "cell_ang": [[11.43, 0.0, 0.0], [-5.715, 8.082, 0.0], [0.0, 0.0, 23.0]], "adsorbate": ["Si 1.54 -0.05 1.79", "H 1.55 -1.25 2.69", "H 1.68 1.11 2.72", "H -0.12 0.03 1.59"], "nearest_atoms_of_the_slab": ["Ni 0.00 0.00 0.00", "Ni 2.76 -0.03 -0.13", "Al 1.42 -2.13 -0.09", "Al 1.42 2.09 -0.09", "Al -1.48 2.02 -0.03", "Al -1.47 -2.05 -0.04", "Ni -2.93 -0.02 -0.21", "Al 4.25 -2.04 -0.01", "Al 4.26 1.99 -0.02", "Al -1.44 -0.02 -2.07"]}}, "as_the_other_functionals_relaxed_it": {"rev-vdW-DF2": {"lattice_longer_by_percent": 0.8, "bond_from_its_Si_to_Ni_ang": 2.29}, "vdW-DF2": {"lattice_longer_by_percent": 2.8, "bond_from_its_Si_to_Ni_ang": 2.34}, "RPBE": {"lattice_longer_by_percent": 2.1, "bond_from_its_Si_to_Ni_ang": 2.32}}, "orbital_levels_from_the_vacuum_eV": {"about": "An empty level within 1.2 eV of the vacuum is left out.", "r²SCAN+rVV10": {"free_adsorbate": {"highest_filled": -5.62, "lowest_empty": -2.9}}}, "runs_below": "They are those on the slab with its adsorbate, and any that ran out of memory. The references' had like inputs, and are left out with their warnings. The first steps were stopped after six on purpose, which the DFT code can call a failure.", "run_times": ["relaxations with a learned potential, and not DFT (68 atoms): 19 s on one shared H100.", "search for poses with the learned potential PET-MAD-S 1.6.0 and D3 (68 atoms): 630 s on 16 vCPUs (AMD EPYC).", "r²SCAN+rVV10 first steps from several poses in the DFT code, 3 runs (68 atoms): 162 to 825 s each on 8 vCPUs (AMD EPYC, Intel Xeon).", "r²SCAN+rVV10 forces at displaced structures, for vibrations, in the DFT code (68 atoms): 980 s on 8 vCPUs (AMD EPYC).", "r²SCAN+rVV10 single point, 2 runs (68 atoms): 162 to 796 s each on 8 vCPUs (AMD EPYC).", "rev-vdW-DF2 relaxation (68 atoms): 53 s on 8 vCPUs (AMD EPYC).", "rev-vdW-DF2 single point (68 atoms): 67 s on 8 vCPUs (Intel Xeon).", "vdW-DF2 relaxation (68 atoms): 72 s on 8 vCPUs (AMD EPYC).", "vdW-DF2 single point (68 atoms): 81 s on 8 vCPUs (Intel Xeon).", "RPBE relaxation (68 atoms): 43 s on 8 vCPUs (AMD EPYC).", "RPBE single point (68 atoms): 34 s on 8 vCPUs (AMD EPYC)."]}